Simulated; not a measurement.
{"film": "amorphous In–Ga oxide (In:Ga = 1:5)", "defect": "one added H", "method": "Plane-wave PAW DFT in VASP 6.6.1, with the potentials In_d, Ga_d_GW, Zn, O and H, at 450 eV, in a periodic amorphous cell of about 72 metal atoms, made self-consistent at the one k-point (¼, ¼, ¼). Each run begins with a rough one in PBEsol, which in a charged cell gives a BRMIX warning, as it starts from neutral atoms. Every run is a single point at a structure that r²SCAN relaxed in our DFT code, in a cell that a learned potential had quenched. A defect's structure is a minimum from a search about one site. It needn't be the lowest there, nor its charge the stable one. The cell has one defect for about 100 O, and a uniform background cancels any charge. Its O are matched to the perfect film's by the least movement, which also names any vacant site, and a distance from the defect is from the nearest of that site and its H. r²SCAN and LAK are meta-GGAs, and HSE06 is a screened hybrid. A quadrupole coupling, as NMR sees it, is C_Q = eQV_zz/h, where V_zz is the largest principal value in size of the electric field gradient at the nucleus, with the atoms at rest and no spin. η is that tensor's asymmetry, from 0 to 1, and near 1 the sign of C_Q means little. Q is 2.85783 for ²H, −25.58 for ¹⁷O, 772 for ¹¹⁵In, 107 for ⁷¹Ga and 122 for ⁶⁷Zn, in mb (Pyykkö, Mol. Phys. 116, 1328, 2018), the last good to 8%. The cores are frozen, so their polarisation is left out. The atoms described are any H, any hydroxyl's O, the nearest metal to any H on metal and, where electrons are trapped, the nearby metal or pair of metals whose spheres gain most s electrons in r²SCAN. Beside an H, those must also match the metals that hold the electrons in our DFT code. If that leaves no O or no metal, the most changed one is added, which is that within 4 Å whose 1s level the defect moves most, up or down. In, Ga and Zn count as bonded to O within 2.65, 2.35 and 2.5 Å, and to H within 2.45, 2.2 and 2.25, and H to O within 1.3.", "film's_making": "The film is modelled by 8 cubic, periodic and stoichiometric cells of 180 atoms, with no surface and no hydrogen of their own. A learned potential cooled each from a melt, at 10 K/ps from 1,900 to 700 K, at no pressure. r²SCAN relaxed the cells to zero pressure, though a cube keeps a shear stress of about 1 GPa, and aged them: it put a vacancy (neutral, and +2) or a proton at each O, or a hydride beside each metal atom, relaxed, undid that and relaxed again, and kept any form that was over 0.04 eV lower with no O–O or metal–metal bond. A wider search can still find lower ones. A sputtered or ALD film isn't made so, and its structure may differ.", "known_errors": "Against PySCF's r²SCAN with all electrons in 11 small molecules, the gradients at In, Ga and Zn were on average 10 to 12% too small with the usual potentials, and 2 to 4% with semicore ones, which free the next s and p shells. With either they were about 4% too small at O, and 3% too large at H. In four cells of amorphous InGaZnO₄, semicore potentials raised In's by 10%, Ga's by 9% and Zn's by 4%. No value here is corrected for that. In five defects' cells with the usual potentials, a cutoff of 600 eV or four k-points moved an element's in r²SCAN by under 1% on average. No larger cell was tried, and no second code has repeated a film.", "lab_check": "Against seven measured couplings of Zn, Ga and O in crystalline oxides and hydroxides, r²SCAN's median miss was 20%, which misses our bar of 15%, LAK's 20% and HSE06's 18%. r²SCAN's were 20 to 26% too small at three Ga, 43% at the one Zn, and up to 17% too large at three O. With semicore potentials, which we tried afterwards, its median miss was 18%. We found none at In or H, or in a film.", "series": "Quadrupole couplings: added H atoms in amorphous In–Ga oxide (In:Ga = 1:5)", "cell": {"name": "cell 7, site 85", "atoms_with_no_defect": "In12 Ga60 O108", "side_Å": 12.94, "film's_density_g/cm³": 5.5}, "charge": "−1", "hydrogen_is": "H on metal", "atoms_within_4_Å_of_the_defect_or_described_below,_by_their_numbers_in_this_cell,_xyz_in_Å": "H 180: 0.00 0.00 0.00; Ga 56: 1.40 0.56 0.24; O 142: -1.05 -2.10 0.29; O 85: -0.64 0.11 2.32; O 144: 1.25 2.11 -0.90; Ga 55: -0.29 -2.35 -1.34; O 113: 2.61 -0.65 -0.56; O 163: -1.89 1.99 0.02; Ga 38: -0.32 -1.84 2.08; Ga 49: -0.54 2.50 -1.26; O 130: 0.37 -1.13 -2.60; O 141: 2.07 1.12 1.89; Ga 65: -2.28 0.83 1.93; O 75: 1.54 -2.07 1.87; O 157: -1.01 1.53 -2.73; O 104: -3.38 -0.05 0.69; Ga 26: 2.28 -0.84 -2.46; O 90: 1.29 -3.16 -0.90; In 2: 0.43 1.73 3.09; Ga 13: -2.91 -1.94 0.71; Ga 53: 2.66 -2.52 0.33; Ga 28: -3.44 1.18 -0.72; Ga 16: -0.16 0.23 -3.80; O 148: 1.75 0.87 -3.33; O 161: -2.16 -2.04 2.49; O 167: 0.42 3.47 1.86", "about_this_form": ["This form came from a search for H on metal, which usually isn't the lowest at this charge: in r²SCAN a hydroxyl beside a metal–metal bond is often lower."], "nuclei": [{"nucleus": "²H of atom 180", "is": "an H on metal", "neighbours_(and_how_many_O_each_metal_has)": "Ga at 1.53 Å (3 O); nearest O at 2.37 and 2.40 Å", "C_Q_MHz": {"r²SCAN": 0.081, "LAK": 0.084, "HSE06": 0.082}, "η": {"r²SCAN": 0.05, "LAK": 0.05, "HSE06": 0.05}}, {"nucleus": "¹⁷O of atom 85", "is": "the most changed O within 4 Å", "neighbours_(and_how_many_O_each_metal_has)": "Ga at 1.83 Å (5 O), Ga at 2.00 Å (5 O), In at 2.08 Å (6 O)", "from_the_defect_Å": 2.41, "in_the_perfect_film": "Ga at 1.87 Å (5 O), Ga at 1.94 Å (4 O), In at 2.16 Å (6 O)", "moved_from_there_Å": 0.83, "in_the_perfect_film_in_r²SCAN": {"C_Q_MHz": -5.42, "η": 0.86}, "C_Q_MHz": {"r²SCAN": 6.24, "LAK": 5.96, "HSE06": 6.4}, "η": {"r²SCAN": 0.24, "LAK": 0.27, "HSE06": 0.23}}, {"nucleus": "⁷¹Ga of atom 56", "is": "the nearest metal to an H on metal", "neighbours": "O at 1.86, 1.89 and 1.93 Å; H at 1.53 Å; nearest metal Ga at 3.12 Å", "from_the_defect_Å": 1.53, "in_the_perfect_film": "O at 1.85, 1.85, 1.90 and 1.94 Å; nearest metal In at 2.98 Å", "moved_from_there_Å": 0.32, "in_the_perfect_film_in_r²SCAN": {"C_Q_MHz": -16.5, "η": 0.85}, "C_Q_MHz": {"r²SCAN": -28.9, "LAK": -29.1, "HSE06": -29.6}, "η": {"r²SCAN": 0.33, "LAK": 0.33, "HSE06": 0.33}}], "other_atoms_within_4_Å": {"columns": "the atom (and its neighbours), its distance from the defect in Å, C_Q in MHz in the perfect film in r²SCAN, the same here in r²SCAN, LAK and HSE06, and η here in r²SCAN", "rows": ["O 142 (Ga3) 2.37 4.72 5.39 4.99 5.59 0.67", "O 144 (Ga3) 2.61 6.71 5.99 5.70 6.12 0.18", "Ga 55 (4 O) 2.72 -14.7 -17.0 -17.1 -17.7 0.90", "O 113 (InGa3, was Ga3) 2.74 5.35 2.95 2.84 3.02 0.35", "O 163 (InGa3) 2.75 3.14 2.91 2.74 3.00 0.23", "Ga 38 (5 O) 2.80 -25.5 -25.0 -25.2 -25.8 0.91", "Ga 49 (4 O) 2.85 21.9 22.4 22.4 23.3 0.62", "O 130 (Ga3) 2.86 5.31 5.48 5.22 5.63 0.43", "O 141 (InGa2) 3.02 5.67 6.14 5.81 6.31 0.40", "Ga 65 (5 O) 3.10 23.1 18.2 18.4 18.8 0.91", "O 75 (Ga3) 3.18 5.37 5.66 5.31 5.86 0.15", "O 157 (Ga3) 3.28 -5.20 -5.10 -4.82 -5.29 0.97", "O 104 (Ga3) 3.45 5.05 4.92 4.58 5.13 0.18", "Ga 26 (5 O) 3.46 -17.0 -18.5 -18.6 -19.0 0.76", "O 90 (Ga3) 3.53 4.75 5.08 4.74 5.24 0.38", "In 2 (6 O) 3.57 225 278 274 290 0.70", "Ga 13 (5 O) 3.57 10.8 19.7 19.9 20.4 0.10", "Ga 53 (6 O) 3.67 10.5 15.7 16.0 16.3 0.99", "Ga 28 (4 O) 3.71 21.7 19.0 19.1 19.6 0.76", "Ga 16 (5 O) 3.81 -10.2 -10.9 -10.9 11.3 1.00", "O 148 (Ga4) 3.86 2.96 2.54 2.45 2.58 0.42", "O 161 (Ga3) 3.87 4.68 5.39 5.09 5.56 0.79", "O 167 (In2Ga) 3.96 -3.37 -3.78 -3.63 -3.86 0.30"]}, "run_times": ["r²SCAN ground state, with core levels and field gradients, in VASP, 2 runs (180 to 181 atoms): 568 to 700 s each on 16 vCPUs (AMD EPYC, Intel Xeon).", "LAK ground state, with core levels and field gradients, in VASP (181 atoms): 1,799 s on 16 vCPUs (AMD EPYC).", "HSE06 ground state, with core levels and field gradients, in VASP (181 atoms): 3,111 s on 16 vCPUs (Intel Xeon)."]}